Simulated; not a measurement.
{"formula": "HfS2", "space_group": "P-3m1", "property": "point defect", "of": {"defect": "S vacancy"}, "method": {"name": "r²SCAN+rVV10 supercell at one k-point, searched from several starting structures in PBEsol, corrected for its size, and set against HSE06's band edges", "program": "VASP 6.6.1, with our DFT code for the band edges and the permittivity, and pydefect 0.10.1 for the correction", "known_error": "Seven anion vacancies' levels were 0.6 eV from measured ones on average; formation energies were 0.5 eV off for Schottky and Frenkel pairs, nearly all in halides, and a like calculation of neutral oxygen vacancies was 0.8 eV off."}, "notes": ["Charges from +2 to 0 were calculated, in a supercell of 54 atoms whose images lie 10.9 Å apart. There, at one mean-value k-point, away from Γ, VASP relaxed five defect structures with PBEsol, and then, with r²SCAN+rVV10, the best at each charge that the defect held. A relaxation stops, often at its first step in the second functional, once it is predicted to gain under 4 meV more in the first or 8 meV in the second, and that gain is counted. One that runs out of steps may have up to 50 meV left. The size correction (after Kumagai and Oba) uses a static permittivity of 5 to 36 by axis.", "The remaining notes are on the crystal's structure and ground state.", "A crystal with this formula and space group has been made, but this one began from another, predicted structure, and needn't have the same arrangement of atoms.", "The gap in r²SCAN+rVV10 is typically 20 to 30% too narrow, by our tests."], "caution": "Some of these results are doubtful; see the notes after them.", "values": {"host_band_gap_eV": 1.86, "stable_charges": [2, 1, 0], "further_charges_may_be_stable": true, "transition_levels": [{"charges": "+2/+1", "above_valence_band_eV": 1.48, "below_conduction_band_eV": 0.38}, {"charges": "+1/0", "above_valence_band_eV": null, "below_conduction_band_eV": null}], "formation_energy_with_fermi_level_at_valence_band_top_eV": {"+2": -0.5, "+1": 0.98, "0": null}, "formation_energy_with_fermi_level_in_mid_gap_eV": 1.36, "growth_for_these_energies": {"favours_the_defect": "most", "chemical_potentials_from_elements_at_0_K_eV": {"S": -1.87}, "in_equilibrium_with": ["solid Hf₅S₈ (structure by analogy)"]}, "opposite_growth": {"chemical_potentials_from_elements_at_0_K_eV": {"S": -0.15}, "in_equilibrium_with": ["solid HfS₃ from the Materials Project"], "adds_to_formation_energy_eV": 1.71}, "unpaired_electrons": {"+2": 0, "+1": 1}}, "structure": {"cell": {"a": 3.63, "c": 5.88}, "sites": [["Hf", "1a", 0, 0, 0], ["S", "2d", "1/3", "2/3", 0.2446]], "relaxed_in": "r²SCAN+rVV10", "starting_structure": "a guess, made by putting other elements into another crystal's structure, and relaxing or resizing it with learned potentials"}, "ground_state": {"method": "r²SCAN+rVV10", "program": "our DFT code", "energy_above_hull_meV_per_atom": 0, "magnetic_order": "none"}, "notes_on_the_results": {"notes": ["Aligned by the mean electrostatic potential, HSE06's valence-band top lies 0.30 eV below r²SCAN+rVV10's, and its conduction-band bottom 0.20 eV above r²SCAN+rVV10's, whose gap is 1.35 eV with the supercell's settings. These values leave out spin–orbit coupling, which hardly changes the ground state's gap. Unless it is said below, a deep level stays put while those edges move, so its depth changes by that edge's shift.", "The level (+1/0) isn't given: a further electron may well be held like the one before it, but this method can't show how deeply. It isn't known whether the defect can turn negative. At a charge of +1 the electron has a wide orbital made of the band's own states, so that electron's energy is counted from the conduction-band bottom, and moves with it from r²SCAN to HSE06.", "At a charge of +2, its 3 nearest Hf (at first 2.54 Å away) move about 0.3 Å outwards. At a charge of +1, with one unpaired electron and 76% of the atoms' spin on six Hf, its 3 nearest Hf (at first 2.54 Å away) move about 0.3 Å outwards.", "The following capture's numbers are only for information, and aren't settled, since a carrier has a wide orbital, which so small a cell confines. At a charge of +1 the defect can capture a hole from the valence-band top, which frees 1.48 eV. The atoms then move, by 1.0 amu^½ Å in mass-weighted distance, and give 0.18 eV to phonons, so the emission peaks at 1.30 eV. Of that relaxation, 0.16 eV is the correction for the cell's size, mostly for the ions' polarisation beyond it. The motion and its forces are only those within the cell. They relax too little within the cell for the phonons' energy to be told from noise, but by a classical estimate the band is 0.23 eV wide at half its height at 300 K. As it came, that energy is 31 meV, for a Huang–Rhys factor of 5.9, which is only for information. The two states' parabolas cross 2.3 eV up, which is the classical barrier to capture without light. Any error in HSE06's gap passes into these energies.", "These numbers aren't settled, and are only for information. With the Fermi level at the valence-band top, the formation energy came out at 2.81 eV or less at a charge of 0. A bound isn't a run's energy, but that of the next charge with a weakly bound carrier added.", "With the Fermi level less than 0.25 eV above the valence-band top its energy is below zero, so it would form until it had pushed the Fermi level back.", "The remaining notes are on the crystal's structure and ground state.", "The crystal's relaxation began in space group P-3m1 with 9 atoms in the primitive cell, and ended within 0.03 Å of a smaller cell in that group.", "Only estimates put some other structures of this formula higher, so one may still be lower. They rest on stored DFT results in our DFT code's r²SCAN, shifted by a fit to the scale of our DFT code's r²SCAN+rVV10. Only the shift depends on structures that a learned potential relaxed."]}, "run_times": {"this_property": ["Our DFT code, r²SCAN single point, 2 runs (3 atoms): 4 s (196 k-points) and 5 s (700 k-points) on 4 vCPUs (AMD EPYC).", "Our DFT code, r²SCAN single point with band energies, 3 runs (3 atoms): from 6 s (196 k-points, bands at 119 k-points) to 6 s (320 k-points, bands at 4 k-points) on 4 vCPUs (AMD EPYC), summing to 18 s.", "Our DFT code, HSE06 single point with band energies (3 atoms, 288 k-points, bands at 4 k-points): 49 s on 16 vCPUs (Intel Xeon).", "Our DFT code, r²SCAN DFPT Γ-point phonons, permittivity and Born charges with their ground state (3 atoms, 288 k-points, further k-points of its own for the field's response): 27 s on 4 vCPUs (AMD EPYC).", "pydefect, finite-size charge corrections, 9 runs: 2 to 3 s each on 4 vCPUs, summing to 25 s.", "Its runs, timed or not, include those on the perfect crystal, and any on an element, but not those behind its hull of competing phases."]}}